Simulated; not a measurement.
{"formula": "Ni5CuZn4", "space_group": "P4/mmm", "property": "optical response and colour of a metal", "method": {"name": "r²SCAN", "program": "dft", "known_error": "In our tests on 21 metals, its reflectance near 633 nm missed the measured one by 4 percentage points in the median, but by 19 to 28 in copper, TiN and AuAl₂, and in an earlier test by 38 in VN."}, "notes": ["The spectrum is that of independent particles, without local fields or spin–orbit coupling. The free electrons' damping isn't calculated, but taken as 0.1 eV. The transitions between bands are smeared by 0.1 eV, and their lifetimes, which would smooth peaks and dips, are left out.", "A reflectance is a flat surface's at normal incidence, and the colour is that of its mirror reflection in daylight. They and ε are means over polarisations. The film is free-standing and has that mean ε, and the sunlight is AM1.5G. The sphere is far smaller than the wavelength, and a value for a range is a mean over photon energy.", "The lowest plasmon is taken as the first energy at which ε₁ rises through zero with an ε₂ under 2, or under 5 if that zero is sharp. The strongest peak of energy loss can lie far higher. Over 8 eV ε₁ often grazes zero, so the plasmon can be many eV wide, and another zero could have counted. Its energy hasn't been tested against measurement."], "values": {"unscreened_plasma_energy_of_free_electrons_eV": 5.25, "least_unscreened_plasma_energy_over_polarisations_eV": 4.59, "polarisation_of_plasmon_and_onset": "across c", "lowest_plasmon_eV": 13.87, "interband_onset_eV": null, "reflectance_percent": {"450 nm": 46, "550 nm": 59, "633 nm": 62, "650 nm": 62}, "permittivity_at_633_nm": {"ε1": -7.8, "ε2": 15}, "interband_ε2": {"0.5 eV": 48, "0.75 eV": 37, "1 eV": 33, "1.25 eV": 29, "1.5 eV": 22, "2 eV": 15, "3 eV": 6.7, "5 eV": 8.4}, "plasmonic_quality_−ε1/ε2_at_633_nm": 0.51, "colour_CIELAB": {"L*": 81, "a*": -2, "b*": 13, "C*": 13}, "sunlight_absorbed_by_an_opaque_piece_percent": 37, "daylight_through_a_10_nm_film_percent": 33, "width_of_hyperbolic_range_eV": 0.0, "absorption_of_a_small_sphere_in_water_um2_per_um3": {"400 to 700 nm": 26, "700 to 1350 nm": 4.9}, "mean_interband_ε2_from_800_to_2500_nm": 33}, "structure": {"cell": {"a": 2.876, "c": 13.805}, "sites": [["Ni", "1a", 0, 0, 0], ["Ni", "2g", 0, 0, 0.2015], ["Ni", "2g", 0, 0, 0.4025], ["Cu", "1d", 0.5, 0.5, 0.5], ["Zn", "2h", 0.5, 0.5, 0.101], ["Zn", "2h", 0.5, 0.5, 0.3041]], "relaxed_in": "r²SCAN", "starting_structure": "a calculated one from the Alexandria database"}, "ground_state": {"method": "r²SCAN", "program": "dft", "energy_above_hull_meV_per_atom": 20, "magnetic_order": "none"}, "notes_on_the_results": {"notes": ["The free electrons' plasma energy is 5.25 eV (5.5 across c and 4.6 along c). The plasmon is given for light polarised across c, where the crystal conducts best. That polarisation's ε₁ first rises through zero at 3.08 eV, but with an ε₂ of 6.5 that is too damped to count as a plasmon. The lowest zero that is sharp, or has little loss, is the plasmon at 13.87 eV.", "Up to 8 eV, the mean ε₂ of the transitions between bands has a local peak of 13 at 3.8 eV. For light polarised across c, the ε₂ of the transitions between bands is already over 1 at 0.3 eV, the lowest energy that is looked at, so no onset is given. A clear window, in which it stays under 1 just above the plasmon, is looked for only where the plasmon lies under 5 eV.", "At 633 nm, depending on the polarisation, it reflects 63% across c and 59% along c, a contrast of 4 points.", "Between 0.5 and 5 eV, a small sphere of it in water absorbs with its most prominent peak at 2.90 eV, where its cross-section for each volume is 40 μm² per μm³ and ε is −1.4 + 6.9i for the polarisation that absorbs most. By 5 eV that cross-section has risen further, to 63. The sphere's plasmon needs ε₁ near −3.5 and a small ε₂.", "From 6.52 eV to 7.04 eV, ε₁ is negative for one polarisation and positive for another, and that is the widest of several such stretches. But to count as hyperbolic it has to be larger in size than ε₂ in both, and no such range is 0.05 eV wide. Within that stretch it comes nearest at 6.60 eV, where ε is −0.20 + 5.2i across c and 0.20 + 4.8i along c."]}, "run_times": {"this_property": ["r²SCAN single point with independent-particle optics (10 atoms, 512 k-points, 128-point k-mesh for the optics, 146 bands, k·p interpolation between the k-points): 88 s on 4 vCPUs (AMD EPYC)."]}}